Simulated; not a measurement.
{"formula": "C17H11MnN5S2", "space_group": "C2/c", "property": "refractive index and optical absorption", "method": {"name": "r²SCAN+rVV10 by independent particles, moved to HSE06's gap, without excitons, local fields, phonons or spin–orbit coupling", "program": "dft", "known_error": "We have no test on magnets, and in our tests on 54 other crystals with direct gaps over 1.2 eV, it missed the refractive index measured below the gap by 3% on average."}, "notes": ["The onsets share the error of HSE06's gap. In our tests on 44 magnetic insulators of 3d metals, HSE06 missed the measured gap, mostly an edge of absorption, by 0.7 eV on average, and was usually too wide.", "The remaining notes are on the crystal's structure and ground state.", "Without a U, the gap in r²SCAN+rVV10 of a compound with moments on an open d shell can be several times too narrow.", "r²SCAN+rVV10 can choose the wrong magnetic order, or give one to a crystal that really has none."], "caution": "Some of these results are doubtful; see the notes after them.", "structure": {"cell": {"a": 13.15, "b": 9.478, "c": 14.428, "beta": 111.81}, "sites": [["Mn", "4e", 0, 0.1543, 0.25], ["C", "4e", 0, 0.6357, 0.25], ["C", "8f", 0.0462, 0.1442, 0.8363], ["C", "8f", 0.0469, 0.2911, 0.8392], ["C", "8f", 0.0934, 0.0535, 0.9252], ["C", "8f", 0.1213, 0.1758, 0.4836], ["C", "8f", 0.132, 0.3728, 0.1738], ["C", "8f", 0.1454, 0.1064, 0.0212], ["C", "8f", 0.1739, 0.1314, 0.5815], ["C", "8f", 0.1865, 0.0126, 0.1002], ["N", "4e", 0, 0.9257, 0.25], ["N", "8f", 0.0825, 0.0861, 0.4073], ["N", "8f", 0.1028, 0.2874, 0.2182], ["H", "4e", 0, 0.5214, 0.25], ["H", "8f", 0.0823, 0.3478, 0.9091], ["H", "8f", 0.1086, 0.2871, 0.4652], ["H", "8f", 0.1541, 0.219, 0.0343], ["H", "8f", 0.2042, 0.2082, 0.641], ["H", "8f", 0.2269, 0.0517, 0.1758], ["S", "8f", 0.174, 0.4883, 0.1144]], "relaxed_in": "r²SCAN+rVV10", "starting_structure": "a measured one from the Crystallography Open Database"}, "values": {"refractive_index_at_long_wavelengths": 1.85, "electronic_permittivity": 3.44, "refractive_index_at_589_nm": 1.92, "refractive_index_at_589_nm_by_polarisation": {"at 6° from a": 1.65, "nearly perpendicular to the ab plane": 2.03, "along b": 2.04}, "birefringence_at_long_wavelengths": 0.35, "birefringence_at_589_nm": 0.393, "abbe_number": null, "onset_of_direct_absorption_at_1_per_μm_eV": 3.51, "onset_above_band_gap_eV": 0.97, "onset_of_direct_absorption_at_10_per_μm_eV": 4.28, "direct_absorption_at_589_nm_per_μm": 0, "efficiency_of_an_ideal_solar_cell_0.5_μm_thick_by_direct_absorption_percent": 1.5}, "ground_state": {"method": "r²SCAN+rVV10", "program": "dft", "energy_above_hull_meV_per_atom": 212, "magnetic_order": "ferromagnetic", "kind_of_order_is_decided_in_this_method": false}, "notes_on_the_results": {"notes": ["Every transition is moved up by 1.44 eV, which makes the least direct gap 2.80 eV, as in HSE06. The band gap in HSE06 is 2.54 eV, and without a phonon or the flip of a spin nothing is absorbed between the two.", "The transition across r²SCAN+rVV10's least direct gap, at Γ, is forbidden or nearly so: its Kane energy 2|p|²/m is under 0.01 eV. The first transition at that point whose mean Kane energy is 1 eV or more lies 1.42 eV higher.", "Direct absorption that is under 1 per μm, but can still matter in a thick piece, begins at the least direct gap of 2.80 eV.", "Some polarisation reaches 1 per μm at 3.40 eV, and at 3.71 eV all of them do, a spread of 0.31 eV. The first polarisation lies along b and the last nearly perpendicular to the bc plane, 90° apart.", "Up to 10 eV, the mean ε₂, smoothed by 0.1 eV, has peaks of 2.8 at 5.1 eV, 3.8 at 5.8 eV, 4.7 at 6.7 eV and 1.4 at 9.2 eV.", "The mean index rises by 0.0515 from 656 to 486 nm, for an Abbe number of 17.8, which doesn't count, since with the flip of a spin the crystal could absorb some of that light across its band gap.", "Sunlight (AM1.5G) offers 5.7 mA/cm² above the band gap of 2.54 eV, of which a film 500 nm thick on a mirror, with no reflection at its front, absorbs 0.8 by direct transitions. With only the radiative loss of a perfect absorber with that gap, a film's efficiency would be 1.5%. That is as uncertain as the absorption near the edge.", "The shift exceeds the gap that it corrects, so the strength of the absorption near the edge is uncertain. Where that absorption is strong, the index is uncertain too, even at long wavelengths. In a magnet one shift for all transitions is crude, and those within an ion's own shell, which colour many such crystals, are missing.", "The remaining notes are on the crystal's structure and ground state.", "Its volume ends 7% smaller than in the measured structure from which it began. The calculation leaves out thermal and zero-point expansion.", "The magnetic order is undecided, since the lowest states are too close to rank with confidence. The spins lie 7.8 Å or more apart and hardly couple, so they would be paramagnetic at all but the lowest temperatures.", "The gap depends on the order: in r²SCAN+rVV10 and on the same k-points, another state, with opposed spins and no net moment, has a gap that is 0.14 eV wider."]}, "run_times": {"this_property": ["HSE06 single point with band energies (72 atoms, 15 k-points, bands at 5 k-points, spin-polarised): 2.1 min on 32 vCPUs (Intel Xeon).", "r²SCAN+rVV10 single point with independent-particle optics (72 atoms, 48 k-points, 336 bands, k·p interpolation between the k-points, spin-polarised): 3.8 min on 16 vCPUs (Intel Xeon).", "r²SCAN+rVV10 single point with independent-particle optics (72 atoms, 48 k-points, 1 k-point for the optics, 98 empty bands, spin-polarised): 68 s on 16 vCPUs (AMD EPYC).", "Together these used 2.4 vCPU-hours."]}}